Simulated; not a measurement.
{"formula": "Ag4ZnAl3", "space_group": "I4/mmm", "property": "electric field gradients and quadrupole couplings", "method": {"name": "r²SCAN", "program": "dft", "known_error": "In our tests on 74 crystals, 83 quadrupole couplings of various elements lay typically 10% from the measured ones, and within 25% four times in five, though small ones can be far off."}, "notes": ["The gradients are for atoms at rest. Vzz is the tensor's principal value of largest size. A coupling is the size of eQVzz/h, for the isotope's tabulated quadrupole moment Q (Stone, IAEA, INDC(NDS)-0833, 2021). A site's number counts its element's sites in the structure's order."], "caution": "Some of these results are doubtful; see the notes after them.", "values": {"sites": {"Ag": {"Vzz_1e21_V_per_m2": 0.48, "asymmetry": 0.31}, "Zn": {"Vzz_1e21_V_per_m2": 0.34, "asymmetry": 0.16, "isotope": "67Zn", "quadrupole_coupling_size_MHz": 0.999, "highest_NQR_line_MHz": 0.298}, "Al1": {"Vzz_1e21_V_per_m2": -0.14, "asymmetry": 0.27, "Vzz_axis": "at 41° to its shortest bond (to Ag)", "isotope": "27Al", "quadrupole_coupling_size_MHz": 0.486, "highest_NQR_line_MHz": 0.144}, "Al2": {"Vzz_1e21_V_per_m2": 0.21, "asymmetry": 0.14, "Vzz_axis": "at 42° to its shortest bond (to Ag)", "isotope": "27Al", "quadrupole_coupling_size_MHz": 0.734, "highest_NQR_line_MHz": 0.219}}}, "structure": {"cell": {"a": 4.05, "c": 15.737}, "sites": [["Ag", "8g", 0, 0.5, 0.1248], ["Zn", "2a", 0, 0, 0], ["Al", "2b", 0, 0, 0.5], ["Al", "4e", 0, 0, 0.2497]], "relaxed_in": "r²SCAN", "starting_structure": "a calculated one from the Alexandria database"}, "ground_state": {"method": "r²SCAN", "program": "dft", "energy_above_hull_meV_per_atom": 57, "magnetic_order": "none"}, "notes_on_the_results": {"notes": ["By Löwdin's projections, Al1's p orbital along the axis of Vzz holds 0.94 electrons, and the two across it 1.01 each on average; Al2's p orbital along the axis of Vzz holds 0.96 electrons, and the two across it 0.82 each on average. These counts move charge from anions to cations, so they compare only between sites with like neighbours, and to about 0.03 electron. In our tests an imbalance of under 0.2 electron followed the gradient poorly.", "At Ag and Zn, a coarser mesh of k-points may change the gradient by up to a quarter, or by 0.04 × 10²¹ V/m² where it is small.", "The remaining notes are on the crystal's structure and ground state.", "The crystal's relaxation began in space group C2/m with 8 atoms in the primitive cell, and ended within 0.03 Å of the higher symmetry of space group I4/mmm."]}, "run_times": {"this_property": ["r²SCAN single point with electric field gradients, 2 runs (8 atoms): 16 s (1,536 k-points) and 34 s (3,087 k-points) on 16 vCPUs (AMD EPYC).", "r²SCAN single point (8 atoms, 810 k-points): 12 s on 16 vCPUs (AMD EPYC).", "Together these used 17 vCPU-minutes."]}}